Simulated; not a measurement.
{"material": "amorphous SiO₂/largely crystalline HfO₂ with an oxide layer of 75% In and 25% Mg", "family": "dipole layers between amorphous silica and largely crystalline hafnia", "design": {"dopant": "Mg", "codopant": "In", "share": 75}, "added_cations_1e14_per_cm2": {"In": 5.44, "Mg": 1.81}, "method": "Learned potentials made this structure. NEP89 quenched the two films, and PET-MAD relaxed them, and then, with every mass set to 25 u, melted the middle of the stack at 5000 K, held it at 3200 K for 4.5 ps, cooled it to 1400 K in 9 ps and then to 100 K, and relaxed it. r²SCAN at 500 eV (PAW, Γ point, dipole correction) then relaxed it for up to 12 steps, towards 0.12 eV/Å. Atoms tagged 0 stayed where the potentials put them, and those tagged 2 moved as one body. The undoped stacks' and crystalline oxides' values were calculated beforehand in the DFT code, with the same PAW files. A threshold shift is the vacuum step of a blank, which is the same stack with a layer of HfO₂, less this stack's.", "check_against_measurements": "This method missed its check: for six elements, differences between mean shifts were 0.32 V off, where 0.25 was allowed and predicting no change gives 0.44. That supports a large change's direction, and not its size. The other quantities are unchecked. No measured shift was compared for In.", "limits": "There is no silicon channel, gate metal or fixed charge, and the layer was put at the interface by hand. The potentials have no explicit long-range electrostatics. PET-MAD's energies favour large dipoles more than r²SCAN's do, so it probably exaggerates differences between layers. The slab's free faces can set its gap. The melt's height is fixed by an assumed volume for each oxide, which the added thickness mostly repeats.", "note": "This is one small glass. Its step scatters from glass to glass by 0.6 to 1.2 V, depending on the layer, so only the mean of many is a prediction. A state's shares are as the DFT code divides it among the atoms, and another division would give other shares.", "zero_of_the_shifts": "The blank only adds HfO₂ to HfO₂, which should shift nothing, yet its vacuum step lies 0.26 ± 0.05 V from that of the stack with no layer, for an unknown cause. So the zero of these shifts is unsure by about that much, and those from the blank were mostly more negative than the measured ones.", "threshold_shift_of_all_cells_V": {"mean": -0.276, "standard_error": 0.065, "cells": 128, "mean_from_the_stack_with_no_layer": -0.012}, "r2SCAN": {"vacuum_step_hafnia_less_silica_eV": -3.155, "slab_gap_eV": 1.906, "highest_filled_state_shares": {"Si": 0.03, "O": 0.95, "Hf": 0.0, "Mg": 0.02, "In": 0.0}, "lowest_empty_state_shares": {"Si": 0.0, "O": 0.52, "Hf": 0.16, "Mg": 0.0, "In": 0.31}, "threshold_shift_V": 1.628, "largest_force_left_eV_per_angstrom": 0.083, "dopants": {"In": {"effective_coordination_number": 4.5, "oxygen_bond_angstrom": 2.111, "share_of_its_oxygens_on_Si": 0.44, "share_of_its_oxygens_on_Hf": 0.68}, "Mg": {"effective_coordination_number": 3.38, "oxygen_bond_angstrom": 1.959, "share_of_its_oxygens_on_Si": 0.75, "share_of_its_oxygens_on_Hf": 0.38}}, "Si_O_Si_bridges": 40, "oxygens_on_one_Si": 16, "O_O_bonds": 0}, "structure_from_the_learned_potentials": {"cell_angstrom": [10.5, 10.5, 29.0], "elements": "Si Si O O Si O Si O Si Si O O O O O O Si O O Si O O Si O O O O O Si O O O O Si O O Si Si O O Si O Si Si O O Si Si O O O O O O Si O O O O O O O Si O O Si O Si Si O O Si O O O Hf Hf O Hf Hf O Hf Hf O O O O O O Hf O O O O O O O O O Hf Hf O O O Hf Hf O O O Hf O O O O Hf O Hf O O Hf Hf O Hf Hf Hf Hf O O O O O Hf O Hf O O O O O Hf O O O Hf Mg O O O Mg O In O In In O O In O O In In O O", "tags": "1010111100011110001000011011000000011001111000111010100111000110000100011122122211121221221112212221211211121222212111221211212111222211212111221111111111111111111", "positions_angstrom": [[0.15, 3.245, 12.1], [3.743, 7.962, 6.243], [0.061, 1.125, 15.609], [6.683, 7.696, 8.138], [1.071, 0.137, 16.425], [0.57, 10.334, 9.587], [8.118, 2.109, 12.269], [2.697, 5.623, 9.279], [7.82, 4.75, 7.296], [2.595, 2.684, 7.572], [5.491, 1.182, 6.409], [4.564, 3.864, 13.535], [2.451, 5.508, 14.142], [8.354, 0.935, 11.239], [6.318, 9.614, 10.11], [7.615, 5.301, 8.814], [2.109, 6.927, 8.552], [10.08, 1.79, 8.408], [6.175, 6.955, 10.528], [6.416, 6.373, 9.022], [4.412, 10.348, 8.371], [3.906, 3.559, 7.891], [4.159, 0.345, 6.835], [8.571, 1.53, 13.792], [4.606, 8.785, 11.828], [9.396, 4.462, 7.132], [0.805, 4.725, 12.303], [2.393, 10.056, 12.271], [6.806, 7.455, 6.526], [1.114, 6.364, 7.42], [6.284, 1.548, 8.906], [2.072, 2.208, 9.008], [2.573, 7.153, 5.391], [4.028, 4.717, 9.012], [5.128, 5.672, 8.359], [0.519, 2.327, 10.844], [10.479, 8.773, 9.475], [6.64, 1.864, 7.34], [7.368, 5.939, 6.27], [0.438, 7.08, 14.068], [3.667, 4.573, 14.73], [9.036, 3.429, 12.047], [10.137, 1.12, 14.042], [9.496, 8.738, 6.598], [3.752, 9.564, 5.943], [1.523, 3.654, 6.899], [3.978, 10.253, 12.154], [0.706, 1.464, 9.501], [4.491, 4.079, 10.379], [0.493, 5.216, 5.203], [7.108, 8.566, 12.46], [6.892, 3.44, 7.063], [0.556, 2.248, 13.343], [9.544, 8.254, 8.159], [1.056, 6.641, 5.828], [1.339, 7.894, 9.548], [9.655, 8.394, 10.771], [4.544, 0.54, 13.484], [3.296, 7.754, 7.807], [2.926, 1.389, 6.682], [8.011, 1.134, 6.943], [10.283, 10.098, 13.451], [0.868, 5.477, 13.778], [10.473, 7.84, 5.646], [5.292, 7.533, 5.91], [9.605, 1.288, 6.914], [10.063, 10.273, 6.533], [5.407, 0.332, 9.564], [0.107, 3.94, 6.195], [7.954, 8.522, 6.056], [10.096, 2.412, 5.806], [6.089, 8.421, 11.233], [3.219, 1.786, 19.254], [0.896, 9.142, 15.828], [1.857, 4.048, 21.98], [8.576, 0.547, 23.362], [7.168, 5.623, 18.354], [4.575, 7.553, 21.787], [3.33, 0.549, 23.372], [5.99, 2.299, 22.261], [5.689, 0.537, 17.899], [4.429, 0.205, 15.43], [9.618, 4.305, 16.43], [9.827, 4.051, 21.776], [0.426, 2.009, 20.132], [9.826, 0.55, 21.78], [4.626, 2.303, 23.738], [5.808, 9.289, 20.131], [4.575, 0.553, 21.784], [0.743, 5.799, 22.262], [8.626, 6.05, 16.839], [0.326, 3.32, 17.651], [8.426, 9.082, 19.317], [9.824, 7.55, 21.777], [1.856, 7.551, 21.982], [8.122, 0.91, 18.064], [9.874, 2.302, 23.736], [7.434, 9.3, 23.786], [7.433, 5.795, 23.791], [7.138, 9.37, 17.637], [5.99, 9.299, 22.264], [3.35, 6.067, 19.976], [6.607, 2.613, 12.484], [2.183, 2.3, 23.797], [9.73, 7.633, 19.727], [1.848, 0.371, 19.602], [8.495, 6.108, 19.68], [2.184, 9.3, 23.796], [0.499, 9.416, 20.238], [3.328, 7.55, 23.374], [7.105, 0.549, 21.97], [4.576, 4.057, 21.786], [1.855, 0.55, 21.984], [7.757, 3.417, 15.922], [0.743, 2.299, 22.265], [5.692, 9.245, 16.07], [1.948, 6.101, 18.376], [10.269, 4.616, 14.608], [9.875, 9.296, 23.736], [8.579, 7.546, 23.363], [4.398, 4.206, 19.626], [7.432, 2.297, 23.785], [4.858, 0.573, 19.667], [4.598, 7.626, 19.543], [0.742, 9.299, 22.265], [10.159, 7.509, 16.275], [7.106, 4.049, 21.971], [6.199, 7.501, 18.081], [0.763, 5.772, 16.708], [8.592, 8.752, 16.508], [7.102, 7.547, 21.978], [3.328, 4.049, 23.373], [9.874, 5.797, 23.733], [8.578, 4.047, 23.361], [0.609, 5.778, 20.001], [8.285, 3.774, 18.407], [4.625, 5.8, 23.748], [5.73, 2.379, 20.104], [2.182, 5.8, 23.793], [6.828, 2.386, 17.512], [0.685, 0.275, 17.993], [5.803, 5.78, 20.035], [4.627, 9.302, 23.742], [5.988, 5.797, 22.269], [4.797, 2.908, 11.745], [0.411, 7.731, 18.136], [2.842, 4.293, 18.365], [5.72, 4.091, 18.046], [2.257, 2.833, 17.217], [3.118, 3.433, 15.668], [1.591, 8.859, 13.712], [3.454, 7.359, 17.786], [6.316, 3.21, 14.437], [8.763, 9.609, 12.044], [4.512, 0.817, 10.92], [3.407, 8.916, 14.824], [4.467, 7.521, 15.922], [2.608, 0.714, 16.35], [5.729, 1.789, 15.81], [10.048, 3.932, 19.568], [9.37, 0.458, 19.615], [4.77, 5.6, 15.423], [3.333, 9.56, 19.535]]}, "structure_after_r2SCAN": {"cell_angstrom": [10.5, 10.5, 29.0], "elements": "Si Si O O Si O Si O Si Si O O O O O O Si O O Si O O Si O O O O O Si O O O O Si O O Si Si O O Si O Si Si O O Si Si O O O O O O Si O O O O O O O Si O O Si O Si Si O O Si O O O Hf Hf O Hf Hf O Hf Hf O O O O O O Hf O O O O O O O O O Hf Hf O O O Hf Hf O O O Hf O O O O Hf O Hf O O Hf Hf O Hf Hf Hf Hf O O O O O Hf O Hf O O O O O Hf O O O Hf Mg O O O Mg O In O In In O O In O O In In O O", "tags": "1010111100011110001000011011000000011001111000111010100111000110000100011122122211121221221112212221211211121222212111221211212111222211212111221111111111111111111", "positions_angstrom": [[0.011, 3.192, 12.05], [3.743, 7.962, 6.243], [-0.155, 1.04, 15.564], [6.683, 7.696, 8.138], [0.794, -0.012, 16.375], [0.577, 10.318, 9.55], [7.951, 2.105, 12.224], [2.699, 5.624, 9.282], [7.82, 4.75, 7.296], [2.595, 2.684, 7.572], [5.491, 1.182, 6.409], [4.262, 3.7, 13.499], [2.186, 5.392, 14.194], [8.178, 0.948, 11.173], [6.282, 9.6, 10.124], [7.615, 5.301, 8.814], [2.109, 6.927, 8.552], [10.08, 1.79, 8.408], [6.148, 6.936, 10.528], [6.416, 6.373, 9.022], [4.412, 10.348, 8.371], [3.906, 3.559, 7.891], [4.159, 0.345, 6.835], [8.401, 1.512, 13.742], [4.505, 8.727, 11.778], [9.396, 4.462, 7.132], [0.651, 4.674, 12.262], [2.258, 9.978, 12.168], [6.806, 7.455, 6.526], [1.114, 6.364, 7.42], [6.284, 1.548, 8.906], [2.072, 2.208, 9.008], [2.573, 7.153, 5.391], [4.028, 4.717, 9.012], [5.128, 5.672, 8.359], [0.477, 2.26, 10.847], [10.49, 8.762, 9.463], [6.64, 1.864, 7.34], [7.368, 5.939, 6.27], [0.212, 7.007, 14.003], [3.386, 4.399, 14.709], [8.904, 3.388, 11.966], [9.959, 1.084, 13.986], [9.496, 8.738, 6.598], [3.752, 9.564, 5.943], [1.523, 3.654, 6.899], [3.845, 10.182, 12.092], [0.711, 1.443, 9.481], [4.481, 4.078, 10.378], [0.493, 5.216, 5.203], [7.017, 8.548, 12.462], [6.892, 3.44, 7.063], [0.387, 2.232, 13.338], [9.544, 8.254, 8.159], [1.056, 6.641, 5.828], [1.344, 7.884, 9.56], [9.696, 8.4, 10.794], [4.355, 0.42, 13.473], [3.296, 7.754, 7.807], [2.926, 1.389, 6.682], [8.011, 1.134, 6.943], [10.119, 10.086, 13.362], [0.626, 5.408, 13.732], [10.473, 7.84, 5.646], [5.292, 7.533, 5.91], [9.605, 1.288, 6.914], [10.063, 10.273, 6.533], [5.396, 0.334, 9.56], [0.107, 3.94, 6.195], [7.954, 8.522, 6.056], [10.096, 2.412, 5.806], [6.007, 8.394, 11.226], [2.887, 1.596, 19.195], [0.586, 9.012, 15.762], [1.495, 3.865, 21.916], [8.214, 0.364, 23.298], [6.856, 5.441, 18.283], [4.213, 7.37, 21.723], [2.968, 0.366, 23.308], [5.628, 2.116, 22.197], [5.34, 0.358, 17.811], [4.17, 0.052, 15.4], [9.345, 4.17, 16.33], [9.465, 3.868, 21.712], [0.092, 1.831, 20.078], [9.464, 0.367, 21.716], [4.264, 2.12, 23.674], [5.472, 9.116, 20.075], [4.213, 0.37, 21.72], [0.381, 5.616, 22.198], [8.348, 5.882, 16.821], [0.01, 3.175, 17.587], [8.103, 8.882, 19.243], [9.462, 7.368, 21.713], [1.494, 7.368, 21.918], [7.785, 0.709, 18.004], [9.512, 2.119, 23.672], [7.072, 9.117, 23.722], [7.071, 5.612, 23.727], [6.835, 9.188, 17.544], [5.628, 9.116, 22.2], [3.022, 5.913, 19.904], [6.441, 2.603, 12.458], [1.821, 2.117, 23.733], [9.405, 7.442, 19.65], [1.529, 0.182, 19.552], [8.156, 5.935, 19.626], [1.822, 9.117, 23.732], [0.164, 9.23, 20.178], [2.966, 7.366, 23.31], [6.743, 0.366, 21.906], [4.214, 3.874, 21.722], [1.493, 0.366, 21.92], [7.462, 3.308, 15.912], [0.381, 2.116, 22.201], [5.389, 9.041, 16.012], [1.633, 5.936, 18.31], [9.958, 4.585, 14.518], [9.513, 9.113, 23.672], [8.217, 7.363, 23.299], [4.073, 4.029, 19.554], [7.07, 2.114, 23.721], [4.532, 0.393, 19.586], [4.285, 7.45, 19.459], [0.38, 9.116, 22.201], [9.881, 7.368, 16.184], [6.744, 3.866, 21.907], [5.909, 7.325, 18.039], [0.478, 5.618, 16.634], [8.296, 8.571, 16.438], [6.74, 7.364, 21.914], [2.966, 3.866, 23.309], [9.512, 5.614, 23.669], [8.216, 3.864, 23.297], [0.278, 5.602, 19.941], [7.939, 3.576, 18.408], [4.263, 5.617, 23.684], [5.397, 2.189, 20.054], [1.82, 5.617, 23.729], [6.526, 2.22, 17.462], [0.366, 0.112, 17.94], [5.468, 5.597, 19.975], [4.265, 9.119, 23.678], [5.626, 5.614, 22.205], [4.628, 2.832, 11.691], [0.103, 7.565, 18.072], [2.503, 4.11, 18.329], [5.388, 3.907, 17.993], [1.943, 2.651, 17.164], [2.834, 3.251, 15.635], [1.349, 8.793, 13.574], [3.152, 7.183, 17.701], [6.038, 3.106, 14.403], [8.614, 9.618, 11.898], [4.445, 0.776, 10.908], [3.112, 8.796, 14.757], [4.132, 7.343, 15.809], [2.339, 0.536, 16.338], [5.498, 1.629, 15.741], [9.724, 3.752, 19.493], [9.067, 0.26, 19.524], [4.507, 5.409, 15.408], [3.007, 9.371, 19.478]]}, "run_times": ["melt and quench of 2 cells with the learned potential PET-MAD, 64 runs (163 atoms): 2,043 to 5,865 s each on 4 vCPUs (AMD EPYC, Intel Xeon).", "r²SCAN relaxation, 128 runs (163 atoms): 87 to 713 s each on 16 vCPUs (AMD EPYC, Intel Xeon).", "HSE06 single point, 4 runs (163 atoms): 634 to 851 s each on 16 vCPUs (AMD EPYC, Intel Xeon)."]}